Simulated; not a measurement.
{"formula": "LaFeRuGe2", "space_group": "I-4m2", "property": "Bader charges", "method": {"name": "r²SCAN, with Bader's analysis of the density", "program": "our DFT code", "known_error": "In our tests on over 100 crystals, our DFT code's and VASP's mean charges of an element differed by 0.01 e in the median, and by about 0.3 e at most, in perchlorates, where our DFT code's match a calculation with all the electrons."}, "notes": ["A Bader charge is not an oxidation state: in a salt it's usually smaller, and in an alloy it also counts how the atoms share the space.", "Our own script averages the atoms' charges, and gives any maximum of the density on a bond between two like atoms of a non-metal or metalloid to those atoms.", "Electrons between the atoms, as in an electride, count as an atom's unless the density has a maximum there.", "The remaining notes are on the crystal's structure and ground state.", "r²SCAN puts the magnetic metals Cr, Fe and Co too low in energy beside many of their compounds, so one that has been made can seem unstable, most of all where that element is among its competing phases.", "r²SCAN can give a metal moments that are too large, or that the real one lacks, and can choose the wrong order."], "caution": "The crystal's structure or ground state is in some doubt; see the notes after the results.", "values": {"mean_charges_e": {"La": 1.51, "Fe": 0.3, "Ru": -0.63, "Ge": -0.59}, "mean_basin_volumes_Å3": {"La": 21.3, "Fe": 13.4, "Ru": 19.5, "Ge": 19.0}}, "structure": {"cell": {"a": 4.105, "c": 10.953}, "sites": [["La", "2a", 0, 0, 0], ["Fe", "2c", 0, 0.5, 0.25], ["Ru", "2d", 0, 0.5, 0.75], ["Ge", "4e", 0, 0, 0.3741]], "relaxed_in": "r²SCAN", "starting_structure": "a calculated one from the Alexandria database"}, "ground_state": {"method": "r²SCAN", "program": "our DFT code", "energy_above_hull_meV_per_atom": 51, "magnetic_order": "antiferromagnetic"}, "notes_on_the_results": {"notes": ["The remaining notes are on the crystal's structure and ground state.", "In its magnetic order, a distortion strains the crystal by up to 0.4%, which is averaged out in the structure that is given."]}, "run_times": {"this_property": ["Our DFT code, r²SCAN single point with Bader charges (10 atoms, 540 k-points, spin-polarised): 73 s on 16 vCPUs (AMD EPYC)."]}}